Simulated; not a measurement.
{"formula": "GeO2", "space_group": "I-42d", "property": "relaxed structure and formation energy", "method": {"name": "r²SCAN", "program": "dft", "known_error": "On oxides and halides in our tests, it missed measured formation enthalpies by 0.07 eV per atom and volumes by 1% on average. Its competing phases and elements may have used any of our builds. Put on one zero, their energies agreed within 0.13 meV per atom in nine of ten, but about one magnetic run in fifty ended in another state."}, "notes": ["A learned potential took the relaxation's first steps, and DFT finished it. No distortion of lower symmetry was looked for, except any that an order of spins or orbitals brings, so the crystal may be unstable against one.", "The hull is built from a list of measured and predicted phases of these elements, in the same method. Most of those were relaxed by a learned potential and then loosely by DFT, which in a few left the potential's cell as it was.", "The formation energy is relative to diamond Ge and O₂ molecules.", "The gap in r²SCAN is typically 20 to 30% too narrow, by our tests."], "structure": {"cell": {"a": 5.053, "c": 7.52}, "sites": [["Ge", "4a", 0, 0, 0], ["O", "8d", 0.1487, 0.25, 0.125]], "relaxed_in": "r²SCAN", "before_relaxation": {"source": "a calculated one from the Open Quantum Materials Database", "space_group": "I-42d", "cell": {"a": 4.955, "c": 7.319}, "sites": [["Ge", "4a", 0, 0, 0], ["O", "8d", 0.1729, 0.25, 0.125]]}}, "values": {"formation_energy_eV_per_atom": -1.745, "energy_above_hull_meV_per_atom": 73, "cohesive_energy_eV_per_atom": 4.93, "band_gap_eV": 4.56, "gap_is_direct": false, "least_direct_gap_eV": 4.81, "density_g_per_cm3": 3.62, "volume_Å3_per_atom": 16.0, "magnetic_order": "none", "dimensions_of_bonding": 3, "is_polar": false, "nearest_neighbours_Å": {"Ge–O": 1.74}, "neighbours": {"Ge": "4 O at 1.74 Å [GeO₄ tetrahedron, angles 107 to 115°]", "O": "2 Ge at 1.74 Å (129° apart)"}, "shortest_distances_of_other_pairs_Å": {"Ge–Ge": 3.15}, "lowest_mixture_of_other_formulas": [{"formula": "Ge7O16", "space_group": "P-43m", "share_of_atoms": 0.697, "formation_energy_eV_per_atom": -1.255, "structure_is_from": "the Materials Project"}, {"formula": "Ge2O3", "space_group": "R-3", "share_of_atoms": 0.303, "formation_energy_eV_per_atom": -1.557, "structure_is_from": "OQMD"}], "energy_above_that_mixture_meV_per_atom": -399}, "measured": ["Measured on GeO2 (rutile, P42/mnm): band gap 4.68 eV (10 K, optical absorption).", "Measured on GeO2 (rutile, P42/mnm): band gap 4.68 eV.", "Measured on GeO2 (rutile, P42/mnm): band gap 4.6 eV.", "Measured on GeO2 (phase not stated): cohesive energy 340.9 kcal/mol, or 4.928 eV per atom (atomization energy per formula unit).", "Measured on GeO2 (phase not stated): cohesive energy 340.9 kcal/mol (atomization energy per formula unit).", "Measured on GeO2 (phase not stated): cohesive energy 5.01 eV per atom (heats of formation).", "Measured on GeO2 (phase not stated): density 4.28 g/cm³.", "Measured on GeO2 (phase not stated): density 4.228 g/cm³ (298 K).", "Measured on GeO2 (amorphous): density 3.63 g/cm³ (290 K).", "Measured on GeO2 (amorphous): formation enthalpy -128.4 kcal/mol (298 K).", "Measured on GeO2 (phase not stated): formation enthalpy -551 kJ/mol, or -1.9 eV/atom (298 K).", "Measured on GeO2 (hexagonal, P3121): formation enthalpy -551 kJ/mol, or -1.904 eV/atom (298 K).", "Measured on GeO2 (amorphous): optical gap 5.63 eV.", "Measured on GeO2 (P42/mnm): volume 9.22 Å³/atom (diffraction).", "Measured on GeO2 (P42/mnm): volume 9.26 Å³/atom (diffraction)."], "notes_on_the_results": {"notes": ["Through its 4 O, Ge shares corners with 4 Ge (Ge–O–Ge 129°).", "The crystal lies 73 meV per atom above another structure of this formula, one from the Materials Project in space group P4_2/mnm. That structure has a formation energy of −1.818 eV per atom and 9.3 Å³ per atom, and is listed with 6 atoms in its primitive cell. On its own mesh of k-points, that structure's gap is 2.5 eV in r²SCAN.", "The relaxed crystal is itself among the listed phases, one built by analogy with a form of SiO₂.", "No moments survive from a start with parallel spins.", "The band gap is indirect, from the zone-boundary point k = (0.5, 0, 0.5) to Γ. The least direct gap lies at Γ. Here k is in the reciprocal axes of the conventional cell."]}, "run_times": {"relaxation_and_ground_state": ["The learned potential PET-MAD, first guess at the structure, which DFT may not use (6 atoms): 15 s on 4 vCPUs (AMD EPYC).", "r²SCAN single point, 2 runs (6 atoms): 8 s (432 k-points) and 9 s (5×5×5 k-mesh, spin-polarised) on 4 vCPUs (AMD EPYC).", "r²SCAN relaxation (6 atoms, 5×5×5 k-mesh, 5 steps): 8 s on 4 vCPUs (AMD EPYC).", "r²SCAN single point with band energies, 2 runs (6 atoms, 5×5×5 k-mesh): 5 s (bands at 11 k-points) and 9 s (bands at 59 k-points) on 4 vCPUs (AMD EPYC).", "Together these used 3.6 vCPU-minutes."]}}